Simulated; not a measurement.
{"formula": "MnAt2O6", "space_group": "P2_1", "property": "effective masses", "method": {"name": "r²SCAN+U without spin–orbit coupling or phonons, as the bare bands' conductivity masses, averaged over each edge's carriers at 300 K", "program": "The DFT code and BoltzTraP2 26.3.1", "known_error": "We have no test on magnets, whose masses depend strongly on the functional and the U."}, "notes": ["A carrier's mass is the harmonic mean over directions.", "The distance to the next band is the least at one k-point, among the states within 0.1 eV of the edge.", "The moments are held in their order, which a real crystal may have lost at 300 K. Another order, even of nearly the same energy, can halve or double a heavy mass.", "These masses can depend strongly on the U, and with the same U two codes differed by a quarter in one of our tests. Real carriers in such a crystal may hop as small polarons, which are left out.", "Coordinates of k are in the reciprocal axes of the conventional cell.", "The remaining notes are on the crystal's structure and ground state.", "Nearly all the compounds of At from which the hull is built are copies of like elements' compounds, so a missing competing phase is likelier than usual.", "Spin–orbit coupling, left out unless a result names it, is strong in At. In our r²SCAN tests it raised four astatides' formation energies by 0.2 eV per At atom, lowered KAtF₄'s by as much, and narrowed the astatides' gaps by up to 0.9 eV.", "In our tests on oxides, the gap in r²SCAN with a U missed measured ones by 0.5 eV on average, and was about as often too wide as too narrow.", "With spin–orbit coupling a gap in r²SCAN+U is usually too narrow, so it needn't be nearer the real one than the gap without.", "r²SCAN+U can choose the wrong magnetic order, or give one to a crystal that really has none."], "caution": "Some of these results are doubtful; see the notes after them.", "structure": {"cell": {"a": 5.628, "b": 4.839, "c": 9.661, "beta": 90.31}, "sites": [["Mn", "2a", 0.2364, 0, 0.2445], ["At", "2a", 0.2602, 0.5258, 0.5674], ["At", "2a", 0.263, 0.0349, 0.9004], ["O", "2a", 0.0298, 0.2397, 0.3916], ["O", "2a", 0.099, 0.2739, 0.7641], ["O", "2a", 0.1266, 0.2138, 0.0637], ["O", "2a", 0.367, 0.7776, 0.4187], ["O", "2a", 0.4454, 0.7593, 0.095], ["O", "2a", 0.4467, 0.7323, 0.707]], "relaxed_in": "r²SCAN+U (U = 1.7 eV on Mn)", "starting_structure": "a guess, made by putting other elements into another crystal's structure, with its cell estimated from like compounds, by learned potentials and a fit to DFT's volumes"}, "values": {"electron_mass_mₑ": 1.1, "electron_masses_by_direction_mₑ": {"along b": 0.79, "at 20° from [101]": 1.3, "at 9° from [10−1]": 1.4}, "electron_density_of_states_mass_mₑ": 4.2, "effective_density_of_conduction_states_at_300_K_per_cm3": 2.2e+20, "conduction_bottom_at": "near k = (0.33, 0, 0)", "distance_to_the_next_conduction_band_of_its_spin_eV": 0.01, "hole_mass_mₑ": 2.4, "hole_masses_by_direction_mₑ": {"along c": 1.3, "along b": 3.3, "along a": 5.7}, "hole_density_of_states_mass_mₑ": 4.7, "effective_density_of_valence_states_at_300_K_per_cm3": 2.6e+20, "valence_top_at": "zone-boundary point k = (0, 0.5, 0.5)", "distance_to_the_next_valence_band_of_its_spin_eV": 0.16}, "ground_state": {"method": "r²SCAN+U", "program": "dft", "energy_above_hull_meV_per_atom": 31, "magnetic_order": "antiferromagnetic"}, "notes_on_the_results": {"notes": ["Spin–orbit coupling, which is left out, takes much of r²SCAN+U's gap, so the real masses may be far from these, and even several times lighter."]}, "run_times": {"this_property": ["r²SCAN+U single point with band energies, 6 runs (18 atoms, 144 k-points, spin-polarised): from 48 s (bands at 1 k-point) to 4.2 min (bands at 271 k-points) on 16 vCPUs, summing to 14 min.", "BoltzTraP2, band interpolation and Boltzmann transport (18 atoms, 10 bands, 616 irreducible k-points): 10 s on 4 vCPUs (Intel Xeon).", "Together these used 3.6 vCPU-hours."]}}